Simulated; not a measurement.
{"step": "N2H4* → 2 NH2*", "covered_by": "CH2CHCH2*, 3 in the cell, or 2.8 a nm²", "face": "Rh(211)", "about": "Part of a network of reactions for the thermal atomic layer deposition of Rh on itself. The slab was cut from the crystal at rev-vdW-DF2's lattice (a = 3.811 Å), and is 8.4 Å thick, with its lowest 50% of atoms held. It has (111) terraces three atoms wide, between (100) steps. In rev-vdW-DF2's tests of this slab with Cl, CO and an adatom, a finer k-mesh than the energies' moved an energy of adsorption by up to 0.02 eV (1.3%), a wider cell (where the site was the same) by 0.006 eV (0.4%), and more held layers by 0.03 eV (1.7%), where the percentages are of those energies' mean size. The clean slab has no moment in rev-vdW-DF2, but r²SCAN+rVV10 has a magnetic state that is 2 meV an atom lower, which isn't used.", "method": "Plane-wave PAW DFT in our DFT code. rev-vdW-DF2 made the structures and vibrations, from starts that learned potentials proposed, and r²SCAN+rVV10, optB88-vdW and RPBE are single points on those structures. optB88-vdW is close kin to rev-vdW-DF2, so their agreement shows little. RPBE has no dispersion, so it binds large fragments too weakly, to the slab and to each other. A star marks what is adsorbed. Energies are electronic, with no zero-point energy unless they say so. PET-MAD ran with D3 dispersion. The slab is Rh72, with its lowest 36 atoms held, in a cell of 1.07 nm² by 25 Å, with a dipole correction. Its k-mesh is 2×2 shifted for structures and 3×3 for energies, which are extrapolated from a Gaussian smearing of 0.2 eV. Each energy had a search for lower electronic states. rev-vdW-DF2's also tested for a magnet, and the other methods have spin only where it found one. In a bond or a structure the slab's atoms are marked (s) and the layer's (l), and z is from the slab's highest atom under the layer alone. Atoms count as bonded within 1.22 times the sum of their covalent radii plus 0.1 Å, and hollows of different stacking aren't told apart. Wavenumbers are with the slab held still, so by the reduced mass the stretch of a bond to one of its atoms is too low, by up to about half where that atom is much the lighter. The layer is held still too, so the stretch of a heavy atom's bond to one of its light atoms can be several times too low. The layer's copies are spectators, and whatever the equation names is added to them. Every structure has that same count, which stay whole on the slab but are arranged anew, and its energy is taken against the layer alone, as its own search arranged it, which needn't be the lowest way. What is added can squeeze the spectators into the rest of a small cell, which can cost more than on a wide face at this coverage. Only a metal atom that is added, bare or in a complex, may bond to spectators, and not if one of its ligands is their like. Any other bond to one counts as another species, and so as another step. Whether such a layer would form, or last at a process's temperature, isn't tested here. Each reactant and product is at its lowest found, in a cell of its own with the whole layer.", "the_layer_alone_in_rev-vdW-DF2": {"copies_by_their_bonds": {"C to 1 Rh (×3)": 3}}, "search": "The learned potential PET-MAD began 18 scans and 40 guesses with the bonds half made, tried tops in 112 further arrangements of the spectators, and refined the lowest. DFT tried 3 of its lowest paths, and a lower one may exist. Moves between sites, of the spectators too, are taken to be faster than the step.", "known_errors": ["Against 15 barriers of small molecules on Ru, Rh, Ir and NiAl, derived from measurements (three are those of functionals that match molecular beams, one of them RPBE), the mean absolute error was 0.41 eV (46% of the mean size) in rev-vdW-DF2, 0.50 (55%) in r²SCAN+rVV10, 0.35 (39%) in optB88-vdW and 0.16 (18%) in RPBE. On average rev-vdW-DF2 put the 7 from the gas 0.56 eV (77%) too low, the 5 splittings on the surface 0.29 eV (31%) too low and the 3 recombinations 0.28 eV (22%) too high. In rev-vdW-DF2, 29 differences between them of over 0.2 eV (0.87 on average) were 58% off, and 86% had the right sign. So rev-vdW-DF2 missed our pass mark (0.2 eV and 25%, with differences under 50% off and 85% right in sign). RPBE met it. Trends between faces are barely tested. No measured case had a halogen, a precursor or a large ligand, or was on Mo or a silicide.", "That check is of clean faces. Among spectators only two values were checked, water's binding among O on Ru and CO's barrier to burning among O on Rh (with 0.44 of a layer, against the measured 0.5), and the mean absolute error was 0.18 eV (20% of the mean size) in rev-vdW-DF2, 0.33 (37%) in r²SCAN+rVV10, 0.18 (21%) in optB88-vdW and 0.27 (30%) in RPBE. These are too few for a pass.", "A lower arrangement may exist. A fragment that is no step's reactant has seldom had such a start.", "Of 161 random states and tops on covered faces, a search twice as long from another seed found one lower by over 0.1 eV for 29 (18%), by 1.12 eV at most, and only a higher one for 25. It found one for 1 of the 2 that had none.", "In 14 random cases with no spin in the narrower cells, VASP's r²SCAN+rVV10 gave the saddles' heights over their two ends within 0.008 eV of this program's on average (1.0% of their mean size), and 0.04 eV at worst."], "outcome": "The top is a saddle that was converged on DFT's forces, with a negative curvature along its mode. DFT relaxations from its two sides gave the structures before and after it. Those could stop at 0.05 eV/Å, so either may be a shelf and no true minimum.", "top_above_the_reactants_eV": {"covered": {"rev-vdW-DF2": 0.48, "r²SCAN+rVV10": 0.6, "optB88-vdW": 0.41, "RPBE": 0.41, "range": "0.19 eV, 40% of their mean size (0.19 eV without RPBE)"}, "clean": {"rev-vdW-DF2": 0.36, "r²SCAN+rVV10": 0.46, "optB88-vdW": 0.32, "RPBE": 0.26}}, "top_above_the_free_molecule_eV": {"covered": {"rev-vdW-DF2": -0.82, "r²SCAN+rVV10": -0.92, "optB88-vdW": -0.88, "RPBE": 0.27, "range": "1.19 eV, 165% of their mean size (0.10 eV without RPBE)", "signs": "differ, but only by RPBE's"}, "clean": {"rev-vdW-DF2": -1.43, "r²SCAN+rVV10": -1.52, "optB88-vdW": -1.44, "RPBE": -0.67}}, "top_above_the_products_eV": {"covered": {"rev-vdW-DF2": 2.1, "r²SCAN+rVV10": 2.35, "optB88-vdW": 2.09, "RPBE": 1.79, "range": "0.56 eV, 27% of their mean size (0.26 eV without RPBE)"}, "clean": {"rev-vdW-DF2": 2.46, "r²SCAN+rVV10": 2.69, "optB88-vdW": 2.44, "RPBE": 2.39}}, "reaction_energy_eV": {"covered": {"rev-vdW-DF2": -1.62, "r²SCAN+rVV10": -1.75, "optB88-vdW": -1.69, "RPBE": -1.37, "range": "0.38 eV, 24% of their mean size (0.13 eV without RPBE)", "signs": "agree"}, "clean": {"rev-vdW-DF2": -2.1, "r²SCAN+rVV10": -2.23, "optB88-vdW": -2.12, "RPBE": -2.12}}, "rise_of_the_top_from_the_clean_face_eV": {"rev-vdW-DF2": 0.6, "r²SCAN+rVV10": 0.6, "optB88-vdW": 0.56, "RPBE": 0.94, "range": "0.38 eV, 56% of their mean size (0.04 eV without RPBE)", "signs": "agree"}, "rates": {"about": "By transition-state theory, at kT/h over the highest in free energy of the top and the two sides, with no tunnelling, diffusion or count of equivalent paths. Where two fragments meet, a constant is per site, and is to be multiplied by both coverages. The adsorbate's atoms vibrate harmonically on a rigid slab, with imaginary modes and those under 50 cm⁻¹ raised to that, which understates the entropy of what is loosely bound. They leave out the layer's own vibrations and the entropy of its arrangements.", "°C": [200, 300, 400], "forward": {"rev-vdW-DF2_zero_point_change_to_the_top_eV": -0.12, "rev-vdW-DF2_prefactor_over_the_top_at_300_°C_per_s": "8.6e+12", "log10_rate_constant_per_s": {"rev-vdW-DF2": [9.1, 9.8, 10.3], "r²SCAN+rVV10": [7.8, 8.7, 9.4], "optB88-vdW": [9.8, 10.4, 10.9], "RPBE": [9.7, 10.3, 10.8], "range": [2.0, 1.7, 1.5], "range_without_RPBE": [2.0, 1.7, 1.5]}}, "backward": {"rev-vdW-DF2_zero_point_change_to_the_top_eV": -0.03, "rev-vdW-DF2_prefactor_over_the_top_at_300_°C_per_s": "8.4e+12", "log10_rate_constant_per_s": {"rev-vdW-DF2": [-9.1, -5.2, -2.5], "r²SCAN+rVV10": [-11.8, -7.5, -4.4], "optB88-vdW": [-9.1, -5.2, -2.5], "RPBE": [-5.8, -2.5, -0.2], "range": [6.0, 5.0, 4.2], "range_without_RPBE": [2.7, 2.3, 1.9]}}, "from_the_gas": {"about": "Of an ideal gas that is trapped at every collision, and then either leaves or takes this step, on 15 sites a nm². It assumes a free way to where the path begins, which may be a ready hole in the layer, so the real chance may be orders of magnitude lower.", "collisions_per_site_and_s_at_10_Pa": [14000.0, 13000.0, 12000.0], "log10_chance_per_collision_if_the_way_in_is_free": {"rev-vdW-DF2": [0.0, 0.0, 0.0], "r²SCAN+rVV10": [0.0, 0.0, 0.0], "optB88-vdW": [0.0, 0.0, 0.0], "RPBE": [-6.9, -6.3, -5.9], "range": [6.9, 6.3, 5.9], "range_without_RPBE": [0.0, 0.0, 0.0]}}}, "in_rev-vdW-DF2": {"apart": {"N2H4*": "N to 1 Rh (×2)", "NH2*": "N to 2 Rh"}, "along_the_path": {"before": {"eV_against_the_top_on_the_structures_mesh": -0.42, "parting_N1–N4_Å": 1.47, "bonded": "N to 1 Rh (×2)"}, "top": {"eV_against_the_top_on_the_structures_mesh": 0.0, "parting_N1–N4_Å": 2.01, "bonded": "N to 1 Rh (×2)"}, "after": {"eV_against_the_top_on_the_structures_mesh": -1.55, "parting_N1–N4_Å": 5.36, "bonded": "N to 2 Rh (×2)"}}, "at_the_top": {"bonds_to_the_slab_Å": {"N1–Rh(s)": [1.98], "N4–Rh(s)": [1.98]}, "own_bonds_Å": {"N1–H2": 1.03, "N1–H3": 1.03, "N4–H5": 1.03, "N4–H6": 1.03}, "bader_charge_e": -0.1, "bader_charges_e": {"N1": -0.79, "H2": 0.38, "H3": 0.36, "N4": -0.79, "H5": 0.38, "H6": 0.36}, "work_function_eV": {"the_layer_alone": 4.25, "with_it": 3.86}, "wavenumbers_cm-1": "267i 144 169 213 456 464 544 587 702 733 755 795 1404 1422 3283 3314 3418 3439", "to_the_nearest_spectators_Å": ["H5–H(l) 2.15", "H3–H(l) 2.18", "H2–H(l) 2.35"], "structure_Å": "N1 0.00 0.00 1.13; H2 -0.54 -0.87 1.26; H3 0.53 0.26 1.98; N4 -1.52 1.32 1.15; H5 -2.31 0.69 1.34; H6 -1.29 1.89 1.97; Rh(s) 0.71 0.34 -0.68; Rh(s) -1.35 2.04 -0.68; H(l) -4.15 0.26 2.34; H(l) 2.28 1.40 2.60; H(l) 0.44 -2.88 1.99"}}, "doubts": ["The barrier to getting through the layer from the gas has no estimate here, and may be what limits this step."], "run_times": ["a search for a fragment's layers with the learned potential PET-MAD (152 atoms): 5,100 s on 16 vCPUs (AMD EPYC).", "anneals by molecular dynamics, and relaxations with a learned potential, and not DFT (96 atoms): 37 s on one shared H100.", "relaxations with a learned potential, and not DFT (96 atoms): 2 s on one shared H100.", "rev-vdW-DF2 relaxation of a slab in our DFT code, 4 runs (96 atoms): 194 to 557 s each on 16 vCPUs (AMD EPYC).", "rev-vdW-DF2 single point on a slab in our DFT code, with a search for lower electronic states, 4 runs (96 to 102 atoms): 27 to 535 s each on 16 vCPUs (AMD EPYC).", "a search for a fragment's poses with the learned potential PET-MAD (78 atoms): 161 s on 16 vCPUs (AMD EPYC).", "a search for a step's saddles with the learned potential PET-MAD, 2 runs (78 to 102 atoms): 1,011 to 1,949 s each on 16 vCPUs (AMD EPYC).", "a search for a fragment's poses among spectators with the learned potential PET-MAD (102 atoms): 724 s on 16 vCPUs (Intel Xeon).", "rev-vdW-DF2 search for a saddle and its ends in our DFT code, with the learned potential PET-MAD choosing the steps (102 atoms): 1,371 s on 16 vCPUs (Intel Xeon).", "r²SCAN+rVV10 single point on a slab in our DFT code, with a search for lower electronic states, 2 runs (96 to 102 atoms): 300 to 517 s each on 16 vCPUs (Intel Xeon).", "optB88-vdW single point on a slab in our DFT code, with a search for lower electronic states, 2 runs (96 to 102 atoms): 51 to 161 s each on 16 vCPUs (AMD EPYC, Intel Xeon).", "RPBE single point on a slab in our DFT code, with a search for lower electronic states, 2 runs (96 to 102 atoms): 71 to 116 s each on 16 vCPUs (Intel Xeon).", "rev-vdW-DF2 force constants of an adsorbate by finite differences in our DFT code (102 atoms): 2,388 s on 16 vCPUs (Intel Xeon)."]}